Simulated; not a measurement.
{"formula": "Sr2Au3Zn5", "space_group": "Ibam", "property": "Bader charges", "method": {"name": "r²SCAN, with Bader's analysis of the density", "program": "our DFT code", "known_error": "In our tests on over 100 crystals, our DFT code's and VASP's mean charges of an element differed by 0.01 e in the median, and by about 0.3 e at most, in perchlorates, where our DFT code's match a calculation with all the electrons."}, "notes": ["Sites are numbered by element in the order of the structure's list, and are given only where an element's atoms differ by 0.05 e or more.", "A Bader charge is not an oxidation state: in a salt it's usually smaller, and in an alloy it also counts how the atoms share the space.", "Our own script averages the atoms' charges, and gives any maximum of the density on a bond between two like atoms of a non-metal or metalloid to those atoms.", "Electrons between the atoms, as in an electride, count as an atom's unless the density has a maximum there.", "The values leave out spin–orbit coupling."], "structure": {"cell": {"a": 10.646, "b": 12.513, "c": 6.276}, "sites": [["Sr", "8j", 0.2345, 0.1258, 0], ["Au", "4a", 0, 0, 0.25], ["Au", "8j", 0.1485, 0.3844, 0], ["Zn", "4b", 0.5, 0, 0.25], ["Zn", "8g", 0, 0.2738, 0.25], ["Zn", "8j", 0.1096, 0.8606, 0]], "relaxed_in": "r²SCAN", "starting_structure": "a calculated one from the Alexandria database"}, "values": {"mean_charges_e": {"Sr": 1.44, "Au": -1.08, "Zn": 0.07}, "charges_of_unlike_sites_e": {"Au1": -0.9, "Au2": -1.17, "Zn1": 0.27, "Zn2": 0.03, "Zn3": 0.02}, "mean_basin_volumes_Å3": {"Sr": 19.0, "Au": 28.1, "Zn": 17.3}}, "ground_state": {"method": "r²SCAN", "program": "our DFT code", "energy_above_hull_meV_per_atom": 17, "magnetic_order": "none"}, "run_times": {"this_property": ["Our DFT code, r²SCAN single point with Bader charges (20 atoms, 256 k-points): 21 s on 16 vCPUs (AMD EPYC)."]}}